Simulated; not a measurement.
{"formula": "RbVF4·2H2O", "space_group": "C2/c", "property": "magnetic ordering temperature, exchange couplings and magnons", "method": {"name": "r²SCAN+U (U = 1 eV on V) fit to collinear orders' energies, with a classical Monte Carlo", "program": "The DFT code and UppASD 6.0.2", "known_error": "On oxides and fluorides with a U it was mostly too low, and came within a quarter of the measured ordering temperature for 7 of 9 in our first test but only 1 of 11 in a second, where it gave 0.1 to 2 times the measured one, and it was far too high for a ferromagnetic iodide."}, "notes": ["These values belong to the calculated collinear order, which may well not be the real one, and another order would have others.", "The couplings are from the energies of collinear orders, with the relaxed crystal held. 16 runs were made, in cells of up to 48 atoms. The k-meshes have 16 to 36 points.", "The model leaves out anisotropy, which can hold a collinear order against a small gain.", "The Curie–Weiss temperature is much rougher than an ordering temperature, and can have the wrong sign where couplings compete.", "A coupling's neighbours are the number of such pairs that an atom of its first site has, on average.", "With the same couplings, quantum spins S would have mean-field and Curie–Weiss temperatures (S + 1)/S times as large as these classical ones.", "With a U the couplings and magnons may still be too strong. Classical spins order too low, which can hide that in the temperature.", "The remaining notes are on the crystal's structure and ground state.", "In our tests on five chlorides and bromides, the gap in r²SCAN with a U was up to 1.5 eV too narrow. We have tested no fluoride, whose gap may be several eV too narrow.", "r²SCAN+U can choose the wrong magnetic order, or give one to a crystal that really has none."], "caution": "Some of these results are doubtful; see the notes after them.", "values": {"curie_temperature_K": null, "mean_field_temperature_K": null, "curie_weiss_temperature_K": 0.31, "model_keeps_the_order": false, "magnon_bandwidth_meV": null, "mean_spins_with_what_they_induce_μB": {"V": 2.0}, "chief_couplings": [{"pair": "V–V", "distance_Å": 5.04, "neighbours": 2, "J_meV": -0.09}, {"pair": "V–V", "distance_Å": 5.54, "neighbours": 4, "J_meV": 0.06}, {"pair": "V–V", "distance_Å": 6.29, "neighbours": 2, "J_meV": 0.01}, {"pair": "V–V", "distance_Å": 6.76, "neighbours": 4, "J_meV": 0.0}, {"pair": "V–V", "distance_Å": 8.06, "neighbours": 4, "J_meV": 0.0}, {"pair": "V–V", "distance_Å": 8.16, "neighbours": 2, "J_meV": 0.0}]}, "structure": {"cell": {"a": 11.961, "b": 6.289, "c": 9.123, "beta": 124.83}, "sites": [["Rb", "4e", 0, 0.2208, 0.25], ["V", "4c", 0.25, 0.25, 0], ["O", "8f", 0.1291, 0.3667, 0.7402], ["H", "8f", 0.0483, 0.2819, 0.6523], ["H", "8f", 0.177, 0.4063, 0.6846], ["F", "8f", 0.0905, 0.1613, 0.9846], ["F", "8f", 0.2388, 0.4733, 0.5787]], "relaxed_in": "r²SCAN+U (U = 1 eV on V)", "starting_structure": "a measured one from the Crystallography Open Database"}, "ground_state": {"method": "r²SCAN+U", "program": "dft", "energy_above_hull_meV_per_atom": 0, "magnetic_order": "ferromagnetic", "kind_of_order_is_decided_in_this_method": false}, "notes_on_the_results": {"notes": ["They are fitted to E = −Σ J e·e over pairs of unit vectors, so a positive J favours parallel spins. There are 7 couplings, out to 8.2 Å, which take in those of longer bonds. The fit misses the energies by 0.00 meV per spin, where those energies span 0.39 meV per spin. One of the orders lies 0.16 meV per spin below the calculated order.", "All of one atom's couplings add up to: V +0.08 meV.", "Cooled in UppASD, the model ends in another collinear order, 0.16 meV per spin below this order. That gain is 80.4% of the cooled state's energy. In that state the V–V pairs at 5.04 Å that are parallel in this order have a mean cosine of −1.00, and the V–V pairs at 8.06 Å that are parallel in this order have a mean cosine of −1.00.", "In a classical Monte Carlo (UppASD) the cooled state orders at 1.1 K, against 1.6 K in mean field. Since that state isn't the collinear order that was calculated, neither of its temperatures is given as a value.", "The remaining notes are on the crystal's structure and ground state.", "The magnetic order is undecided, since the lowest states are too close to rank with confidence."]}, "run_times": {"this_property": ["r²SCAN+U single point, 15 runs (spin-polarised): from 11 s (24 atoms, 36 k-points) to 22 s (48 atoms, 16 k-points) on 16 vCPUs (AMD EPYC), summing to 4.0 min.", "r²SCAN+U single point (24 atoms, 36 k-points, spin-polarised): 33 s on 4 vCPUs (AMD EPYC).", "UppASD, classical Heisenberg Monte Carlo temperature scan with the model's ground state (2 spins and 18 couplings per cell, supercells of some thousands of spins): 30 s on 16 vCPUs (AMD EPYC).", "Together these used 74 vCPU-minutes."]}}